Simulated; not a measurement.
{"formula": "LaCu5", "space_group": "P6/mmm", "property": "surface energy and work function", "of": {"face": "(1 0 -1 1)", "terminations": ["Cu, with Cu at 0.50 Å and LaCu2 at 1.50 Å beneath it as cut", "Cu, with LaCu2 at 1.00 Å beneath it as cut"]}, "method": {"name": "r²SCAN on a slab", "program": "dft", "known_error": "In our r²SCAN tests, work functions were 0.2 eV too low on average and up to 0.7 (37 faces of 16 crystals), and five elements' mean surface energies within 21% of measurement; compounds' are untested."}, "notes": ["The surface stress is rough: in our test on one face of a metal, it went from 0.8 to 1.9 N/m with the mesh and the thickness.", "The cut breaks 32.2 Cu–Cu (2.51 to 2.98 Å) and 25.7 La–Cu (2.98 to 3.28 Å) bonds per nm², for the two new faces together.", "The slab's two sides differ, so its energy and stress are their means, and any pair of numbers is in the order of the terminations.", "The slab is bare and stoichiometric. A learned potential (PET-OMat) chose its cut and starting positions, from which r²SCAN relaxed it, with its middle held. A reconstruction may have been missed, and no other thickness was tried."], "caution": "The crystal's structure or ground state is in some doubt; see the notes after the results.", "values": {"mean_surface_energy_J_per_m2": 1.37, "work_function_eV": [4.09, 3.5], "mean_tensile_surface_stress_averaged_over_directions_N_per_m": 1.4, "outer_atoms_move_out_from_slab_middle_A": [{"Cu": -0.23}, {"Cu": -0.24}]}, "structure": {"cell": {"a": 5.156, "c": 4.052}, "sites": [["La", "1a", 0, 0, 0], ["Cu", "2c", "1/3", "2/3", 0], ["Cu", "3g", 0.5, 0, 0.5]], "relaxed_in": "r²SCAN", "starting_structure": "a calculated one from the Materials Project", "slab": {"atoms": 30, "thickness_A": 15.0, "surface_cell": {"a": 5.16, "b": 6.56, "gamma": 66.8}}}, "ground_state": {"method": "r²SCAN", "program": "dft", "energy_above_hull_meV_per_atom": 0, "magnetic_order": "none"}, "notes_on_the_results": {"notes": ["Another cut of this face gives 1.37 J/m², as the mean of its two sides.", "Another cut of this face gives 1.37 J/m².", "The remaining notes are on the crystal's structure and ground state.", "Learned potentials relaxed some other structures of this formula and put them higher, and DFT didn't calculate them, so one may still be lower."]}, "run_times": {"this_property": ["The learned potential PET-OMat, first guess at the structure, which DFT may not use (6 atoms): 8 s on 4 vCPUs (AMD EPYC).", "The learned potential PET-OMat, screening and relaxations of candidate slabs, 3 runs (at most 112 atoms): from 50 s (1 face) to 3.0 min (12 faces) on 16 vCPUs, summing to 4.7 min.", "r²SCAN relaxation in a fixed cell, 5 runs (cell with vacuum, 4 steps): from 19 s (24 atoms, 49 k-points) to 3.8 min (60 atoms, 24 k-points) on 16 vCPUs (AMD EPYC), summing to 8.0 min.", "r²SCAN single point, 6 runs: from 24 s (24 atoms, 121 k-points, cell with vacuum) to 5.9 min (60 atoms, 54 k-points, cell with vacuum) on 16 vCPUs (AMD EPYC), summing to 13 min.", "r²SCAN single point, 3 runs (6 atoms): from 16 s (1,936 k-points) to 56 s (2,310 k-points) on 4 vCPUs (AMD EPYC), summing to 1.8 min.", "Together these used 6.9 vCPU-hours.", "These runs were for 5 cuts of its faces together."]}}